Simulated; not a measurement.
{"formula": "La5Pd2Al3", "space_group": "Cmcm", "property": "Bader charges", "method": {"name": "r²SCAN, with Bader's analysis of the density", "program": "our DFT code", "known_error": "In our tests on over 100 crystals, our DFT code's and VASP's mean charges of an element differed by 0.01 e in the median, and by about 0.3 e at most, in perchlorates, where our DFT code's match a calculation with all the electrons."}, "notes": ["Sites are numbered by element in the order of the structure's list, and are given only where an element's atoms differ by 0.05 e or more.", "A Bader charge is not an oxidation state: in a salt it's usually smaller, and in an alloy it also counts how the atoms share the space.", "Our own script averages the atoms' charges, and gives any maximum of the density on a bond between two like atoms of a non-metal or metalloid to those atoms.", "Electrons between the atoms, as in an electride, count as an atom's unless the density has a maximum there."], "structure": {"cell": {"a": 14.471, "b": 7.115, "c": 10.576}, "sites": [["La", "4c", 0, 0.1157, 0.25], ["La", "8e", 0.369, 0, 0], ["La", "8g", 0.2152, 0.7552, 0.25], ["Pd", "8f", 0, 0.1792, 0.5639], ["Al", "4c", 0, 0.5985, 0.25], ["Al", "8e", 0.1498, 0, 0]], "relaxed_in": "r²SCAN", "starting_structure": "a calculated one from the Open Quantum Materials Database"}, "values": {"mean_charges_e": {"La": 1.02, "Pd": -2.01, "Al": -0.36}, "charges_of_unlike_sites_e": {"La1": 1.36, "La2": 1.05, "La3": 0.82, "Al1": -0.11, "Al2": -0.48}, "mean_basin_volumes_Å3": {"La": 27.5, "Pd": 28.1, "Al": 26.1}}, "ground_state": {"method": "r²SCAN", "program": "our DFT code", "energy_above_hull_meV_per_atom": 29, "magnetic_order": "none"}, "run_times": {"this_property": ["Our DFT code, r²SCAN single point with Bader charges (20 atoms, 192 k-points): 45 s on 16 vCPUs (Intel Xeon)."]}}